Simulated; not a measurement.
{"formula": "BaFe2H6", "space_group": "P6/mmm", "property": "magnetic ground state among collinear orders", "method": {"name": "r²SCAN", "program": "dft", "known_error": "On metals of V to Ni other than oxides and halides in our tests, it told rightly whether a magnet has a net moment or is an antiferromagnet in 82 of 96, made strong magnets' net moments 14% too large on average, and gave moments to 13 of 22 that have no magnetic order. Its competing phases and elements may have used any of our builds. Put on one zero, their energies agreed within 0.13 meV per atom in nine of ten, but about one magnetic run in fifty ended in another state."}, "notes": ["The moments are spins alone, and a site's is that within a sphere whose radius is about 0.4 of its atom's shortest bond.", "Plain r²SCAN's moments in the antiferromagnetic metals that we tested were about right where the measured ones are large, but 1 to 2 μB too high where those are about 2 μB or less. Plain r²SCAN also gives moments, small or large, to many metals that have no magnetic order.", "r²SCAN puts the magnetic metals Cr, Fe and Co too low in energy beside many of their compounds, so this crystal's energy above the hull may be too high."], "caution": "Some of these results are doubtful; see the notes after them.", "structure": {"cell": {"a": 4.556, "c": 5.16}, "sites": [["Ba", "1a", 0, 0, 0], ["Fe", "2d", "1/3", "2/3", 0.5], ["H", "6i", 0.5, 0, 0.2905]], "relaxed_in": "r²SCAN", "starting_structure": "a calculated one, made by putting other elements into a structure from the Materials Project or the Crystallography Open Database and relaxing it with the learned potential PET-OMat"}, "values": {"magnetic_order": "antiferromagnetic", "kind_of_order_is_decided_in_this_method": false, "net_moment_μB_per_formula_unit": 0.0, "site_moments_μB": {"Fe": [2.25, -2.25]}, "list_of_orders": [{"order": "parallel spins", "energy_meV_per_magnetic_atom": 0}, {"order": "the ground state's order (spins opposed in none of the Fe–Fe pairs at 2.63 Å, all at 5.16 Å and none at 5.26 Å)", "energy_meV_per_magnetic_atom": 0.7}, {"order": "spins opposed in 1/3 of the Fe–Fe pairs at 2.63 Å, all at 5.16 Å and all at 5.26 Å", "energy_meV_per_magnetic_atom": 218}, {"order": "spins opposed in 1/3 of the Fe–Fe pairs at 2.63 Å, none at 5.16 Å and all at 5.26 Å", "energy_meV_per_magnetic_atom": 226}, {"order": "spins opposed in all of the Fe–Fe pairs at 2.63 Å, all at 5.16 Å and all at 5.26 Å", "energy_meV_per_magnetic_atom": 359}]}, "ground_state": {"method": "r²SCAN", "program": "dft", "energy_above_hull_meV_per_atom": 10}, "notes_on_the_results": {"notes": ["By their coarse meshes of k-points, the list's energies can be several meV off.", "The magnetic order is undecided, since the lowest states are too close to rank with confidence. One of them has a net moment of 5.2 μB per formula unit, and the values are for another. Spins are parallel out to 4.56 Å, and opposed in all of the Fe–Fe pairs at 5.16 Å and in none at 5.26 Å. The spins form alternating (001) layers, 5.2 Å apart.", "This is the lowest state found from 15 collinear starts. The list's distances and energies, per Fe, are from rougher runs with fewer k-points, on the structure relaxed from parallel spins. With the full k-points, and relaxed only where that promised a gain, this state lies 0.7 meV per Fe below parallel spins. Relaxing this order promised next to no gain, so its structure is the one to which the parallel start relaxed. The list leaves out further states, from +234 up.", "The ground state's bands, in r²SCAN, touch or overlap only slightly, and that functional can close a real gap."]}}